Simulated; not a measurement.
{"formula": "SrPb3Se4", "space_group": "I4/mmm", "property": "refractive index and optical absorption", "method": {"name": "r²SCAN+rVV10 by independent particles, moved to HSE06's gap, without excitons, local fields, phonons or spin–orbit coupling", "program": "dft", "known_error": "In our test on PbTe, whose gap spin–orbit coupling nearly closes, this method falsely made it a solar cell of 28% efficiency."}, "notes": ["The onsets share the error of HSE06's gap. In our tests on 56 compounds of Tl, Pb or Bi, HSE06 without spin–orbit coupling missed the measured gap by 0.5 eV on average, and was usually too wide.", "Coordinates of k are in the reciprocal axes of the conventional cell.", "The remaining notes are on the crystal's structure and ground state.", "The ground state's two gaps alone don't show whether spin–orbit coupling has inverted the bands.", "Without spin–orbit coupling, the gap in r²SCAN+rVV10 of a compound of Pb, Bi or Po can be far wider than the real one, as it is in PbTe and Bi₂Te₃.", "With spin–orbit coupling a gap in r²SCAN+rVV10 is usually too narrow, unless the bands are inverted, so it needn't be nearer the real one than the gap without."], "caution": "Some of these results are doubtful; see the notes after them.", "structure": {"cell": {"a": 6.166, "c": 12.347}, "sites": [["Sr", "2a", 0, 0, 0], ["Pb", "2b", 0, 0, 0.5], ["Pb", "4d", 0, 0.5, 0.25], ["Se", "4c", 0, 0.5, 0], ["Se", "4e", 0, 0, 0.2509]], "relaxed_in": "r²SCAN+rVV10", "starting_structure": "a guess, made by putting other elements into another crystal's structure, and relaxing or resizing it with learned potentials"}, "values": {"refractive_index_at_long_wavelengths": 3.53, "electronic_permittivity": 12.4, "refractive_index_at_589_nm": 4.67, "refractive_index_at_589_nm_by_polarisation": {"across c": 4.88, "along c": 4.21}, "birefringence_at_long_wavelengths": 0.209, "birefringence_at_589_nm": 0.673, "abbe_number": null, "onset_of_direct_absorption_at_1_per_μm_eV": 1.29, "onset_above_band_gap_eV": 0.19, "onset_of_direct_absorption_at_10_per_μm_eV": 2.01, "direct_absorption_at_589_nm_per_μm": 14, "efficiency_of_an_ideal_solar_cell_0.5_μm_thick_by_direct_absorption_percent": 27.5}, "ground_state": {"method": "r²SCAN+rVV10", "program": "dft", "energy_above_hull_meV_per_atom": 2, "magnetic_order": "none"}, "notes_on_the_results": {"notes": ["Spin–orbit coupling takes much of HSE06's gap, so this spectrum, which lacks it, may be far from the real one.", "Every transition is moved up by 0.16 eV, which makes the least direct gap 1.10 eV, as in HSE06. That is also its band gap.", "The transition across r²SCAN+rVV10's least direct gap, at the zone-boundary point k = (0.5, 0.5, 0), is allowed: its Kane energy 2|p|²/m is 1.53 eV, as a mean over polarisations (2.3 across c and 0.00 along c). Another strong transition lies only 0.12 eV higher, and isn't counted.", "The polarisations' onsets lie close together: their spread, from where one reaches 1 per μm to where all do, is 0.03 eV.", "Up to 8 eV, the mean ε₂, smoothed by 0.1 eV, has peaks of 24 at 3.0 eV and 4.8 at 7.2 eV.", "Light of 589 nm lies above the direct gap, so the index there is the real part of a complex one, which we haven't tested and which can change fast with the wavelength. The mean index rises by 0.5059 from 656 to 486 nm, for an Abbe number of 7.3, which doesn't count, since the crystal absorbs at or near those wavelengths.", "Sunlight (AM1.5G) offers 44.2 mA/cm² above the band gap of 1.10 eV, of which a film 500 nm thick on a mirror, with no reflection at its front, absorbs 37.1. With only the radiative loss of a perfect absorber with that gap, a film's efficiency would be 27.5%.", "Spin–orbit coupling, which is left out, narrows the least direct gap by 0.76 eV, and may move the onsets by as much. A solar cell's efficiency could be far from this one.", "Spin–orbit coupling may invert these bands, which would make this spectrum's edge false."]}, "run_times": {"this_property": ["HSE06 single point with band energies (8 atoms, 75 k-points, bands at 2 k-points): 31 s on 16 vCPUs (Intel Xeon).", "r²SCAN+rVV10 single point with independent-particle optics (8 atoms, 147 k-points, 105 bands, k·p interpolation between the k-points): 75 s on 4 vCPUs (Intel Xeon).", "r²SCAN+rVV10 single point with independent-particle optics (8 atoms, 147 k-points, 1 k-point for the optics, 19 empty bands): 30 s on 4 vCPUs (Intel Xeon).", "Together these used 15 vCPU-minutes."]}}